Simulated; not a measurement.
{"formula": "NiSe2", "space_group": "Pa-3", "property": "sound speeds, the Debye temperature, and rough estimates of the thermal conductivity", "method": {"name": "Christoffel's equation for sound, starting from the crystal as relaxed in AM05", "program": "VASP 6.6.1", "run_in": "AM05", "by_quantity": ["Debye temperature, longitudinal speed of sound, transverse speed of sound: AM05, from the elastic constants"], "in_general": "The elastic constants, from strained cells in the ground state's own method, give the speeds and the Debye temperature. Cahill's model gives the conductivity of a glass, and Slack's formula a rough one for the crystal, with no scattering calculated and the anharmonicity guessed from Poisson's ratio. In our test on 51 measured crystals, with r²SCAN's elastic constants, Slack's was typically off by a factor of 2.6, either way. The ground state's own program gives the stresses. Our own scripts fit the elastic constants to them, and apply the published formulas."}, "values": {"longitudinal_sound_speed_of_a_polycrystal_in_km/s": 4.91, "shear_sound_speed_of_a_polycrystal_in_km/s": 2.59, "Debye_mean_of_the_sound_speeds_in_km/s": 2.9, "highest_sound_speed_in_any_direction_in_km/s": 4.97, "lowest_sound_speed_in_any_direction_in_km/s": 2.53, "acoustic_impedance_of_a_polycrystal_in_MRayl": 35.8, "Debye_temperature_from_the_elastic_constants_in_K": 339, "least_lattice_thermal_conductivity_at_300_K_by_Cahill's_model_in_W/(m_K)": 0.79, "lattice_thermal_conductivity_at_300_K_by_Slack's_formula_in_W/(m_K)": null}, "structure": {"cell": {"a": 5.821}, "sites": [["Ni", "4a", 0, 0, 0], ["Se", "8c", 0.3737, 0.3737, 0.3737]], "relaxed_in": "AM05", "starting_structure": "a measured one from the Crystallography Open Database"}, "notes_on_the_results": {"notes": ["Sound, from the elastic constants by VASP's AM05: in a polycrystal 4.91 km/s lengthwise and 2.59 in shear, from a bulk modulus of 110 GPa, a shear modulus of 49.0 GPa and a density of 7.30 g/cm³. Its acoustic impedance is 35.8 MRayl.", "The three waves' speeds in km/s are 4.97, 2.53 and 2.53 along a. Over all directions they range from 2.53 to 4.97.", "Debye temperature: 339 K, from a mean speed of 2.90 km/s, which is over the single crystal's directions and weights the slowest waves most.", "Cahill's model gives 0.79 W/(m K) at 300 K for the conductivity that its lattice would have as a glass, which is roughly the least that it could have.", "In AM05 it is a metal, whose electrons carry and scatter heat, so Slack's estimate is left out."]}, "run_times": {"this_calculation": ["The learned potential PET-OMat, finite-difference Hessian to precondition DFT's relaxation, 2 runs (12 atoms): 13 s each on 4 vCPUs (AMD EPYC).", "VASP, AM05 relaxation in a fixed cell for the elastic constants, 2 runs (12 atoms, 10×10×10 k-mesh, 3 steps): 28 to 31 min each on 16 vCPUs (AMD EPYC).", "Together these used 16 vCPU-hours."]}}